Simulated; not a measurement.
{"formula": "La3CuSiSe7", "space_group": "P6_3", "property": "electronic permittivity and Born charges", "method": {"name": "HSE06 perturbation theory, with the ions held, on the structure from r²SCAN+rVV10", "program": "dft", "known_error": "In our tests of HSE06 on 19 crystals without moments, the electronic permittivity was typically 2% from the measured one, and at worst 35% too low."}, "notes": ["Those differ slightly, which adds to the error of any difference between the runs, and can by itself fail a check.", "The indices and the reflectance, at normal incidence, hold well below the gap and above the vibrations, and the polarisability is by Clausius and Mossotti's relation. A single permittivity is a mean over directions, and the single index and the reflectance follow from the mean electronic permittivity. The principal indices are listed lowest first, and the birefringence is their spread.", "Tensors have x along a and y in the plane of a and b, and a Born tensor is that of the atom at its site's listed position, with a row for each direction of the field. An element's sites are numbered in the structure's order.", "The structure's stability wasn't tested in HSE06.", "The remaining notes are on the crystal's structure and ground state.", "r²SCAN+rVV10 puts Cu's and Ag's filled d levels too high, so such a compound's gap is typically 0.6 to 1.1 eV too narrow, and can close."], "caution": "Some of these results are doubtful; see the notes after them.", "structure": {"cell": {"a": 10.713, "c": 6.099}, "sites": [["La", "6c", 0.1281, 0.3565, 0], ["Cu", "2a", 0, 0, 0.4748], ["Si", "2b", "1/3", "2/3", 0.5874], ["Se", "2b", "1/3", "2/3", 0.2191], ["Se", "6c", 0.0899, 0.2516, 0.4855], ["Se", "6c", 0.1079, 0.5837, 0.7292]], "relaxed_in": "r²SCAN+rVV10", "starting_structure": "a calculated one from the Materials Project"}, "values": {"electronic_permittivity": 7.17, "refractive_index": 2.68, "principal_refractive_indices": [2.642, 2.695, 2.695], "birefringence": 0.053, "reflectance_below_the_gap": 0.208, "electronic_polarisability_Å3_per_formula_unit": 48.7, "electronic_permittivity_tensor": [[7.26, 0, 0], [0, 7.26, 0], [0, 0, 6.98]], "born_charges_e": [{"site": "La", "mean": 4.15, "tensor": [[3.57, -0.21, -0.36], [-0.1, 5.05, -0.56], [-0.22, -0.09, 3.85]]}, {"site": "Cu", "mean": 0.36, "tensor": [[0.37, -0.01, 0], [0.01, 0.37, 0], [0, 0, 0.33]]}, {"site": "Si", "mean": 2.68, "tensor": [[2.47, 0.23, 0], [-0.23, 2.47, 0], [0, 0, 3.09]]}, {"site": "Se1", "mean": -2.08, "tensor": [[-1.85, -0.04, 0], [0.04, -1.85, 0], [0, 0, -2.55]]}, {"site": "Se2", "mean": -2.37, "tensor": [[-2.96, -0.17, -0.07], [-0.29, -1.63, 0.08], [0.04, 0.12, -2.52]]}, {"site": "Se3", "mean": -2.1, "tensor": [[-2.56, 0.16, -0.11], [0.29, -2.13, 0.23], [-0.19, 0.16, -1.62]]}]}, "ground_state": {"method": "r²SCAN+rVV10", "program": "dft", "energy_above_hull_meV_per_atom": 0, "magnetic_order": "none"}, "notes_on_the_results": {"notes": ["The field's k-mesh was a little too coarse. So HSE06's response is corrected by two thirds of the change that r²SCAN shows from that mesh to a converged one, since HSE06's electronic permittivity changed by about that share in our tests. Uncorrected, the mean electronic permittivity is 7.05."]}, "run_times": {"this_property": ["HSE06 single point (24 atoms, 12 k-points): 91 s on 16 vCPUs (AMD EPYC).", "HSE06 DFPT permittivity and Born charges with their ground state (24 atoms, 12 k-points): 28 min on 32 vCPUs (AMD EPYC).", "r²SCAN DFPT permittivity and Born charges with their ground state (24 atoms, 12 k-points): 4.1 min on 16 vCPUs (AMD EPYC).", "r²SCAN DFPT permittivity and Born charges with their ground state (24 atoms, 45 k-points, further k-points of its own for the field's response): 1.7 min on 16 vCPUs (AMD EPYC).", "Together these used 17 vCPU-hours."]}}